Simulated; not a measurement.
{"formula": "Sc7Cl10", "space_group": "C2/m", "property": "band gap and magnetic moments under pressure", "method": {"name": "r²SCAN, from cells of slightly less and more volume with the shape and atoms relaxed, at 0 K", "program": "dft", "known_error": "In our tests of r²SCAN on nine mostly stiff crystals without moments, the gap's dE/d ln V was on average 1.0 eV from the measured one and its dE/dP 7 meV per GPa, though a soft crystal's error per GPa can be many times that, and those tests say nothing of a magnet's slopes."}, "notes": ["The remaining notes are on the crystal's structure and ground state.", "r²SCAN can choose the wrong magnetic order, or give one to a crystal that really has none."], "caution": "Some of these results are doubtful; see the notes after them.", "structure": {"cell": {"a": 18.981, "b": 3.55, "c": 12.334, "beta": 91.31}, "sites": [["Sc", "2a", 0, 0, 0], ["Sc", "4i", 0.1849, 0, 0.531], ["Sc", "4i", 0.3092, 0, 0.7048], ["Sc", "4i", 0.3316, 0, 0.2471], ["Cl", "4i", 0.1028, 0, 0.3571], ["Cl", "4i", 0.1086, 0, 0.8759], ["Cl", "4i", 0.2172, 0, 0.1449], ["Cl", "4i", 0.4121, 0, 0.4043], ["Cl", "4i", 0.4431, 0, 0.883]], "relaxed_in": "r²SCAN", "starting_structure": "a measured one from the Crystallography Open Database"}, "values": {"gap_slope_with_pressure_meV_per_GPa": null, "gap_slope_with_log_volume_eV": 0.0, "least_direct_gap_slope_with_log_volume_eV": -0.04, "log_moment_slope_with_log_volume": 0.35, "hydrostatic_bulk_modulus_GPa": null}, "ground_state": {"method": "r²SCAN", "program": "dft", "energy_above_hull_meV_per_atom": 16, "band_gap_eV": 0.2, "magnetic_order": "ferrimagnetic", "kind_of_order_is_decided_in_this_method": false}, "notes_on_the_results": {"notes": ["With 1% less and more volume (steps of 0.01 in ln V), and the shape and atoms relaxed, in the same magnetic order, the pressure changes by +0.17 and −0.15 GPa, which is a bulk modulus of 16.1 GPa. Each 1% of volume changes a by 0.59%, b by 0.06% and c by 0.34%, and the angles too. Since layers, chains and molecules are too easily squeezed without dispersion forces, that modulus can't be trusted, and nor can a slope per GPa, so neither counts as a result.", "The r²SCAN gap changes by 0 meV when squeezed and by 0 meV when stretched, so dE/d ln V is 0.00 eV and dE/dP is −0.3 meV per GPa.", "The least direct gap changes by 0 meV when squeezed and by 0 meV when stretched, so its dE/d ln V is −0.04 eV and its dE/dP is 2.4 meV per GPa.", "The integral of the spin density's size, which is 0.09 μB per atom, changes by −0.36% when squeezed and by +0.35% when stretched, so d ln m/d ln V is 0.35. The net moment doesn't change.", "A slope of under 1 eV in the volume is within the method's error, so even its sign is unsure.", "The remaining notes are on the crystal's structure and ground state.", "The magnetic order is undecided, since most of the net moment is that of Sc spins, alone or in chains or layers, on which the other spins' couplings largely cancel, and no order was obtained that differs only in that these alternate.", "The pattern of the opposed spins is in doubt, since the order that was lowest in rougher runs seems to lack a change of structure by which the ground state gained.", "In its magnetic order, a distortion shifts atoms by up to 0.08 Å, which is averaged out in the structure that is given.", "In r²SCAN, a gap as narrow as this crystal's is often half the real one, or less."]}, "run_times": {"this_property": ["r²SCAN relaxation in a fixed cell, 11 runs (68 atoms, 24 k-points, spin-polarised): from 9.2 min (3 steps) to 25 min (7 steps) on 16 vCPUs (AMD EPYC), summing to 2.7 h.", "r²SCAN single point with band energies, 3 runs (68 atoms, 24 k-points, bands at 69 k-points, spin-polarised): 5.6 to 7.8 min each on 16 vCPUs (AMD EPYC), summing to 20 min.", "Together these used 49 vCPU-hours."]}}